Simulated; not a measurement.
{"formula": "HgIr2O6", "space_group": "C2/m", "property": "refractive index and optical absorption", "method": {"name": "r²SCAN by independent particles, moved to HSE06's gap, without excitons, local fields, phonons or spin–orbit coupling", "program": "dft", "known_error": "In our test on PbTe, whose gap spin–orbit coupling nearly closes, this method falsely made it a solar cell of 28% efficiency."}, "notes": ["Spin–orbit coupling, which is left out, may change the gap and this spectrum.", "The onsets share the error of HSE06's gap. In our one test on a magnet of a 4d or 5d metal HSE06's gap was about 2 eV wider than the measured one, and in 44 magnetic insulators of 3d metals it missed by 0.7 eV on average.", "The remaining notes are on the crystal's structure and ground state.", "With spin–orbit coupling a gap in r²SCAN is usually too narrow, so it needn't be nearer the real one than the gap without.", "The magnetic orders were compared without spin–orbit coupling, which is strong on Ir, and can change which is lowest.", "r²SCAN can choose the wrong magnetic order, or give one to a crystal that really has none."], "caution": "Some of these results are doubtful; see the notes after them.", "structure": {"cell": {"a": 5.178, "b": 9.221, "c": 4.807, "beta": 93.58}, "sites": [["Hg", "2a", 0, 0, 0], ["Ir", "4h", 0, 0.3346, 0.5], ["O", "4i", 0.3631, 0, 0.276], ["O", "8j", 0.1985, 0.1851, 0.7137]], "relaxed_in": "r²SCAN", "starting_structure": "a calculated one, made by putting other elements into a structure from the Materials Project or the Crystallography Open Database and relaxing it with the learned potential PET-OMat"}, "values": {"refractive_index_at_long_wavelengths": 4.5, "electronic_permittivity": 20.3, "refractive_index_at_589_nm": 1.55, "refractive_index_at_589_nm_by_polarisation": {"at 5° from a": 1.29, "along b": 1.95, "nearly perpendicular to the ab plane": 1.67}, "birefringence_at_long_wavelengths": 2.471, "birefringence_at_589_nm": 0.658, "abbe_number": null, "onset_of_direct_absorption_at_1_per_μm_eV": 0.97, "onset_above_band_gap_eV": 0.03, "onset_of_direct_absorption_at_10_per_μm_eV": 1.03, "direct_absorption_at_589_nm_per_μm": 76, "efficiency_of_an_ideal_solar_cell_0.5_μm_thick_by_direct_absorption_percent": 29.8}, "ground_state": {"method": "r²SCAN", "program": "dft", "energy_above_hull_meV_per_atom": 92, "magnetic_order": "antiferromagnetic"}, "notes_on_the_results": {"notes": ["Spin–orbit coupling takes much of r²SCAN's gap, so this spectrum, which lacks it, may be far from the real one.", "Every transition is moved up by 0.73 eV, which makes the least direct gap 0.97 eV, as in HSE06. The band gap in HSE06 is 0.94 eV, and without phonons nothing is absorbed between the two.", "The transition across r²SCAN's least direct gap is weak: its Kane energy 2|p|²/m is 0.43 eV, as a mean over polarisations. No transition at that point up to 3.0 eV higher has a mean Kane energy of 1 eV. But absorption is strong just above that gap, so the transition across the least direct gap doesn't describe the edge.", "The polarisations' onsets lie close together: their spread, from where one reaches 1 per μm to where all do, is 0.06 eV.", "Up to 8 eV, the mean ε₂, smoothed by 0.1 eV, has peaks of 36 at 1.3 eV, 4.8 at 3.4 eV and 5.9 at 6.3 eV.", "Light of 589 nm lies above the direct gap, so the index there is the real part of a complex one, which we haven't tested and which can change fast with the wavelength. The mean index doesn't rise from 656 nm to 486, where it is 2.63 and 0.75, so it has no Abbe number.", "Sunlight (AM1.5G) offers 51.5 mA/cm² above the band gap of 0.94 eV, of which a film 500 nm thick on a mirror, with no reflection at its front, absorbs 49.6. With only the radiative loss of a perfect absorber with that gap, a film's efficiency would be 29.8%. That is as uncertain as the absorption near the edge.", "The shift exceeds the gap that it corrects, so the strength of the absorption near the edge is uncertain. Where that absorption is strong, the index is uncertain too, even at long wavelengths. In a magnet one shift for all transitions is crude, and those within an ion's own shell, which colour many such crystals, are missing. If p, d or f levels of Hg and Ir form a band edge, spin–orbit coupling mixes them, which can brighten a weak or forbidden transition, though not one that parity forbids.", "HSE06 can hold up moments and open a false gap in a compound of a 4d or 5d metal that is really a metal, as many ruthenates and molybdates are.", "The remaining notes are on the crystal's structure and ground state.", "The crystal's relaxation began in space group P-31m with 9 atoms in the primitive cell, and didn't keep that symmetry.", "Without a U, the gap in r²SCAN of a compound with moments on an open d shell can be several times too narrow.", "By the formula's charges, its Ir has four 5d electrons, and in an octahedron spin–orbit coupling usually leaves such an ion with no moment (J = 0). So the real crystal may well have no moments on Ir, and no order of them. In our tests K₂OsBr₆ and Ba₂YIrO₆ kept their moments even with the coupling, though both are really non-magnetic (Warzanowski et al., doi:10.1103/PhysRevB.108.125120, 2023; and Hammerath et al., arXiv:1707.06027, 2017)."]}, "run_times": {"this_property": ["HSE06 single point with band energies, 3 runs (18 atoms, 36 k-points, spin-polarised): from 27 s (bands at 5 k-points) to 91 s (bands at 9 k-points) on 16 vCPUs, summing to 2.8 min.", "PBEsol+U single point, 6 runs (18 atoms, 12 k-points, spin-polarised): 7 to 22 s each on 4 vCPUs, summing to 65 s.", "PBEsol+U search for the lowest filling of the orbitals (18 atoms, 12 k-points, spin-polarised, light settings): 30 s on 4 vCPUs (Intel Xeon 6975P-C).", "r²SCAN single point with independent-particle optics (18 atoms, 175 k-points, 161 bands, k·p interpolation between the k-points, spin-polarised): 97 s on 16 vCPUs (Intel Xeon).", "r²SCAN single point with independent-particle optics (18 atoms, 175 k-points, 1 k-point for the optics, 41 empty bands, spin-polarised): 21 s on 16 vCPUs (Intel Xeon).", "Together these used 83 vCPU-minutes."]}}